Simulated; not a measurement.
{"formula": "CuAlTiS4", "space_group": "Imma", "property": "optical response and colour of a metal", "method": {"name": "r²SCAN", "program": "dft", "known_error": "In our tests on 21 metals, its reflectance near 633 nm missed the measured one by 4 percentage points in the median, but by 19 to 28 in copper, TiN and AuAl₂, and in an earlier test by 38 in VN."}, "notes": ["The spectrum is that of independent particles, without local fields or spin–orbit coupling. The free electrons' damping isn't calculated, but taken as 0.1 eV. The transitions between bands are smeared by 0.1 eV, and their lifetimes, which would smooth peaks and dips, are left out.", "A reflectance is a flat surface's at normal incidence, and the colour is that of its mirror reflection in daylight. They and ε are means over polarisations. The film is free-standing and has that mean ε, and the sunlight is AM1.5G. The sphere is far smaller than the wavelength, and a value for a range is a mean over photon energy. The dip is the lowest clear local minimum from 390 to 750 nm, and its place is only rough.", "The remaining notes are on the crystal's structure and ground state.", "r²SCAN puts Cu's and Ag's filled d levels too high, so such a compound's gap is typically 0.6 to 1.1 eV too narrow, and can close."], "caution": "Some of these results are doubtful; see the notes after them.", "values": {"unscreened_plasma_energy_of_free_electrons_eV": null, "polarisation_of_plasmon_and_onset": "none, as they are those of the mean ε", "lowest_plasmon_eV": null, "interband_onset_eV": null, "reflectance_percent": {"450 nm": 24, "550 nm": 25, "633 nm": 35, "650 nm": 37}, "permittivity_at_633_nm": {"ε1": 4.2, "ε2": 8.9}, "dip_in_reflectance": {"wavelength_nm": 440, "reflectance_percent": 24}, "interband_ε2": {"0.5 eV": 6.0, "0.75 eV": 5.6, "1 eV": 5.9, "1.25 eV": 10, "1.5 eV": 14, "2 eV": 8.5, "3 eV": 4.3, "5 eV": 5.2}, "colour_CIELAB": {"L*": 59, "a*": 9, "b*": 6, "C*": 10}, "sunlight_absorbed_by_an_opaque_piece_percent": 66, "daylight_through_a_10_nm_film_percent": 55, "width_of_hyperbolic_range_eV": 0.0, "absorption_of_a_small_sphere_in_water_um2_per_um3": {"400 to 700 nm": 13, "700 to 1350 nm": 4.7}, "mean_interband_ε2_from_800_to_2500_nm": 8.2}, "structure": {"cell": {"a": 6.977, "b": 7.048, "c": 10.061}, "sites": [["Cu", "4e", 0, 0.25, 0.622], ["Al", "4a", 0, 0, 0], ["Ti", "4c", 0.25, 0.25, 0.25], ["S", "8h", 0, 0.0093, 0.245], ["S", "8i", 0.2329, 0.25, 0.007]], "relaxed_in": "r²SCAN", "starting_structure": "a calculated one from the Alexandria database"}, "ground_state": {"method": "r²SCAN", "program": "dft", "energy_above_hull_meV_per_atom": 10, "magnetic_order": "none"}, "notes_on_the_results": {"notes": ["In this method it is a semimetal, whose few free carriers depend on how the Fermi level is smeared. Their plasma energy comes out about 0.4 eV (0.4 along a, 0.3 along b and 0.3 along c), which is too rough to count as a value, and the plasmon gets none either.", "Up to 8 eV, the mean ε₂ of the transitions between bands has local peaks of 14 at 1.4 eV and 7.6 at 3.6 eV. It is already over 1 at 0.3 eV, the lowest energy that is looked at, so no onset is given.", "Between 0.5 and 5 eV, a small sphere of it in water absorbs with its most prominent peak at 2.16 eV, where its cross-section for each volume is 17 μm² per μm³ and ε is 2.8 + 5.2i for the polarisation that absorbs most. By 5 eV that cross-section has risen further, to 28. The sphere's plasmon needs ε₁ near −3.5 and a small ε₂."]}, "run_times": {"this_property": ["r²SCAN single point with independent-particle optics (14 atoms, 245 k-points, 83 empty bands): 63 min on 4 vCPUs (AMD EPYC)."]}}